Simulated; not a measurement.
{"series": "Permittivity and gap: perovskite SrHfO₃, as a (hkl) film at +2% biaxial strain", "what_changes": "the film's plane", "about": "These values are gathered from the members' own records, and the series may have further members that aren't given here. A pair of members is compared in the methods that have both. The methods disagree on it if two put it in opposite orders, each by more than any stated margin, and it's otherwise too close to tell if one is within that margin. Signs are counted likewise. A percentage is null where the mean size is within the margin. Agreement between methods doesn't show that they're right.", "quantities": [{"quantity": "1000 over the static permittivity normal to the film", "methods_and_checks": ["DFT in VASP at 0 K, in small ordered cells, from structures that the learned potential PET-MAD proposed. Each functional has its own relaxations. A ferroelectric cell's permittivity is that of one frozen domain. So a dopant or strain that makes it more polar can lower it here, and yet raise it at room temperature, by bringing the Curie point nearer. No such permittivity has a check against measurements. Of the checks against measurements that bear on such cells, r²SCAN+rVV10 passed 2 and missed 1, as the members' records say."], "members": [{"member": "(001)", "r²SCAN+rVV10": 38.8, "PBEsol": 35.4, "LDA": 38.2}, {"member": "(110)", "r²SCAN+rVV10": 37.5, "PBEsol": 34.2, "LDA": 36.5}, {"member": "(111)", "r²SCAN+rVV10": 37.1, "PBEsol": 33.5, "LDA": 36.1}], "agreement": {"margin": 0.5, "all methods": {"on_each_member's_sign": {"agree": 3, "disagree": 0}, "on_each_pair's_order": {"agree": 2, "disagree": 0, "too_close_to_tell": 1}}, "PBEsol against r²SCAN+rVV10": {"on_each_member's_sign": {"agree": 3, "disagree": 0}, "on_each_pair's_order": {"agree": 2, "disagree": 0, "too_close_to_tell": 1}, "mean_difference": -3.43, "mean_absolute_difference_as_percent_of_the_mean_size": 9.1, "mean_absolute_difference_in_changes_between_members_as_percent_of_their_mean_size": 17.6}, "LDA against r²SCAN+rVV10": {"on_each_member's_sign": {"agree": 3, "disagree": 0}, "on_each_pair's_order": {"agree": 2, "disagree": 0, "too_close_to_tell": 1}, "mean_difference": -0.867, "mean_absolute_difference_as_percent_of_the_mean_size": 2.3, "mean_absolute_difference_in_changes_between_members_as_percent_of_their_mean_size": 23.5}}}, {"quantity": "1000 over the mean static permittivity", "methods_and_checks": ["DFT in VASP at 0 K, in small ordered cells, from structures that the learned potential PET-MAD proposed. Each functional has its own relaxations. A ferroelectric cell's permittivity is that of one frozen domain. So a dopant or strain that makes it more polar can lower it here, and yet raise it at room temperature, by bringing the Curie point nearer. No such permittivity has a check against measurements. Of the checks against measurements that bear on such cells, r²SCAN+rVV10 passed 2 and missed 1, as the members' records say."], "members": [{"member": "(001)", "r²SCAN+rVV10": 29.2, "PBEsol": 26.6, "LDA": 29.9}, {"member": "(110)", "r²SCAN+rVV10": 31.4, "PBEsol": 28.2, "LDA": 30.9}, {"member": "(111)", "r²SCAN+rVV10": 32.1, "PBEsol": 29.2, "LDA": 32.1}], "agreement": {"margin": 0.4, "all methods": {"on_each_member's_sign": {"agree": 3, "disagree": 0}, "on_each_pair's_order": {"agree": 3, "disagree": 0}}, "PBEsol against r²SCAN+rVV10": {"on_each_member's_sign": {"agree": 3, "disagree": 0}, "on_each_pair's_order": {"agree": 3, "disagree": 0}, "mean_difference": -2.9, "mean_absolute_difference_as_percent_of_the_mean_size": 9.4, "mean_absolute_difference_in_changes_between_members_as_percent_of_their_mean_size": 20.7}, "LDA against r²SCAN+rVV10": {"on_each_member's_sign": {"agree": 3, "disagree": 0}, "on_each_pair's_order": {"agree": 3, "disagree": 0}, "mean_difference": 0.0667, "mean_absolute_difference_as_percent_of_the_mean_size": 1.3, "mean_absolute_difference_in_changes_between_members_as_percent_of_their_mean_size": 41.4}}}, {"quantity": "the permittivity between fields of ±1 MV/cm normal to the film", "methods_and_checks": ["DFT in VASP at 0 K, in small ordered cells, from structures that the learned potential PET-MAD proposed. Each functional has its own relaxations. For such cells it has no check against measurements."], "members": [{"member": "(001)", "r²SCAN+rVV10": 25.8, "PBEsol": 28.3, "LDA": 26.2}, {"member": "(110)", "r²SCAN+rVV10": 26.7, "PBEsol": 29.2, "LDA": 27.5}, {"member": "(111)", "r²SCAN+rVV10": 26.9, "PBEsol": 29.9, "LDA": 27.7}], "agreement": {"margin": 0.8, "all methods": {"on_each_member's_sign": {"agree": 3, "disagree": 0}, "on_each_pair's_order": {"agree": 2, "disagree": 0, "too_close_to_tell": 1}}, "PBEsol against r²SCAN+rVV10": {"on_each_member's_sign": {"agree": 3, "disagree": 0}, "on_each_pair's_order": {"agree": 2, "disagree": 0, "too_close_to_tell": 1}, "mean_difference": 2.67, "mean_absolute_difference_as_percent_of_the_mean_size": 10.1, "mean_absolute_difference_in_changes_between_members_as_percent_of_their_mean_size": null}, "LDA against r²SCAN+rVV10": {"on_each_member's_sign": {"agree": 3, "disagree": 0}, "on_each_pair's_order": {"agree": 2, "disagree": 0, "too_close_to_tell": 1}, "mean_difference": 0.667, "mean_absolute_difference_as_percent_of_the_mean_size": 2.5, "mean_absolute_difference_in_changes_between_members_as_percent_of_their_mean_size": null}}}, {"quantity": "the gap, in eV", "methods_and_checks": ["DFT in VASP at 0 K, in small ordered cells, from structures that the learned potential PET-MAD proposed. Each functional has its own relaxations, but for the hybrids and any G₀W₀, which are on the r²SCAN+rVV10 structures. Of the checks against measurements that bear on such cells, HSE06 passed 1 and missed none, as the members' records say."], "members": [{"member": "(001)", "r²SCAN+rVV10": 4.61, "PBEsol": 4.03, "LDA": 4.0, "HSE06": 5.69, "dielectric-dependent hybrid": 6.21}, {"member": "(110)", "r²SCAN+rVV10": 4.57, "PBEsol": 4.02, "LDA": 3.99, "HSE06": 5.64, "dielectric-dependent hybrid": 6.17}, {"member": "(111)", "r²SCAN+rVV10": 4.58, "PBEsol": 4.03, "LDA": 4.0, "HSE06": 5.65, "dielectric-dependent hybrid": 6.18}], "agreement": {"margin": 0.02, "all methods": {"on_each_member's_sign": {"agree": 3, "disagree": 0}, "on_each_pair's_order": {"agree": 0, "disagree": 0, "too_close_to_tell": 3}}, "PBEsol against r²SCAN+rVV10": {"on_each_member's_sign": {"agree": 3, "disagree": 0}, "on_each_pair's_order": {"agree": 0, "disagree": 0, "too_close_to_tell": 3}, "mean_difference": -0.56, "mean_absolute_difference_as_percent_of_the_mean_size": 12.2, "mean_absolute_difference_in_changes_between_members_as_percent_of_their_mean_size": 75.0}, "LDA against r²SCAN+rVV10": {"on_each_member's_sign": {"agree": 3, "disagree": 0}, "on_each_pair's_order": {"agree": 0, "disagree": 0, "too_close_to_tell": 3}, "mean_difference": -0.59, "mean_absolute_difference_as_percent_of_the_mean_size": 12.9, "mean_absolute_difference_in_changes_between_members_as_percent_of_their_mean_size": 75.0}, "HSE06 against r²SCAN+rVV10": {"on_each_member's_sign": {"agree": 3, "disagree": 0}, "on_each_pair's_order": {"agree": 2, "disagree": 0, "too_close_to_tell": 1}, "mean_difference": 1.07, "mean_absolute_difference_as_percent_of_the_mean_size": 23.4, "mean_absolute_difference_in_changes_between_members_as_percent_of_their_mean_size": 25.0}, "dielectric-dependent hybrid against r²SCAN+rVV10": {"on_each_member's_sign": {"agree": 3, "disagree": 0}, "on_each_pair's_order": {"agree": 2, "disagree": 0, "too_close_to_tell": 1}, "mean_difference": 1.6, "mean_absolute_difference_as_percent_of_the_mean_size": 34.9, "mean_absolute_difference_in_changes_between_members_as_percent_of_their_mean_size": 0.0}}}]}